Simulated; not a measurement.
{"formula": "Rb3LaU2Te6", "space_group": "C2/m", "property": "magnetic ordering temperature, exchange couplings and magnons", "method": {"name": "r²SCAN+rVV10 fit to collinear orders' energies, with a classical Monte Carlo", "program": "The DFT code and UppASD 6.0.2", "known_error": "Our tests had too few crystals with such spins to give its error."}, "notes": ["These values belong to the calculated collinear order, which may well not be the real one, and another order would have others.", "The couplings are from the energies of collinear orders, with the relaxed crystal held. 16 runs were made, in cells of up to 24 atoms. The k-meshes have 24 to 45 points.", "The Curie–Weiss temperature is much rougher than an ordering temperature, and can have the wrong sign where couplings compete.", "With the same couplings, quantum spins S would have mean-field and Curie–Weiss temperatures (S + 1)/S times as large as these classical ones.", "The remaining notes are on the crystal's structure and ground state.", "A partly filled 5f shell has several states in r²SCAN, and a calculation can end in one that is up to 0.1 eV per atom above the lowest, with another gap and another ranking of the magnetic orders.", "The ground state's moments on uranium are the spins alone, without the orbital moments that spin–orbit coupling brings. The real moments on uranium, and their order, may be quite different, or they may vanish.", "With moments on an open 5f shell, the gap in r²SCAN+rVV10 was typically one to two thirds of HSE06's in our tests, both without spin–orbit coupling, which may narrow them.", "With spin–orbit coupling a gap in r²SCAN+rVV10 is usually too narrow, so it needn't be nearer the real one than the gap without.", "r²SCAN+rVV10 can choose the wrong magnetic order, or give one to a crystal that really has none."], "caution": "Some of these results are doubtful; see the notes after them.", "structure": {"cell": {"a": 8.054, "b": 13.946, "c": 8.85, "beta": 107.67}, "sites": [["Rb", "2a", 0, 0, 0], ["Rb", "4g", 0, 0.3348, 0], ["La", "2d", 0, 0.5, 0.5], ["U", "4h", 0, 0.1668, 0.5], ["Te", "4i", 0.2317, 0, 0.708], ["Te", "8j", 0.2384, 0.3312, 0.7086]], "relaxed_in": "r²SCAN+rVV10", "starting_structure": "a calculated one from the Alexandria database"}, "values": {"neel_temperature_K": null}, "ground_state": {"method": "r²SCAN+rVV10", "program": "dft", "energy_above_hull_meV_per_atom": 0, "magnetic_order": "antiferromagnetic"}, "notes_on_the_results": {"notes": ["Those differ slightly, which adds to the error of any difference between the runs, and can by itself fail a check.", "Because of the f moments of U, none of the figures below is given as a value.", "They are fitted to E = −Σ J e·e over pairs of unit vectors, so a positive J favours parallel spins. There are 7 couplings, out to 9.3 Å, which take in those of longer bonds. Of the couplings, 1 is too small to tell from none, and taken as none. The fit has no separate term for one bond within that reach, at 9.30 Å, so its coupling is either missing or taken in by others. The fit misses the energies by 0.04 meV per spin, where those energies span 13 meV per spin. The spins are U 3.0 μB, by the orders' net moments. Spin–orbit coupling is left out, and the functional describes the f moments of U badly, so what follows may be far from the truth. One of the orders lies 5.8 meV per spin below the calculated order.", "The chief couplings in meV, each with the first atom's number of such neighbours and how their spins lie: U–U +5.14 (1 at 4.65 Å, parallel), +2.37 (2 at 4.65 Å, half opposed), +2.76 (2 at 8.05 Å, opposed), +0.10 (4 at 8.05 Å, half opposed), +0.05 (2 at 8.85 Å, parallel), −2.32 (1 at 9.29 Å, opposed).", "All of one atom's couplings add up to: U +2.04 meV. In such a sum each counts as positive where it favours this order. In the model, parallel spins lie 5.8 meV per spin below this order, with the structure held.", "Cooled in UppASD, the model ends in a spiral or canted state, 6.4 meV per spin below this order. That gain is 86.2% of the cooled state's energy. In that state the U–U pairs at 4.65 Å that are opposed in this order have a mean cosine of +0.62, and the U–U pairs at 8.05 Å that are opposed in this order have a mean cosine of +0.66.", "In a classical Monte Carlo (UppASD) the cooled state orders at 24 K, against 57 K in mean field. That state isn't the collinear order that was calculated. In one direction its order has next to no stiffness, since its layers or chains are hardly coupled or since couplings cancel, and a lone layer or chain of such spins never quite orders. So the Monte Carlo's figure is only an estimate: the temperature at which the order spreads across the finite sample that was simulated, or across one of its layers. Whether and where the real crystal orders would depend on its anisotropy and on quantum fluctuations, which are left out. The Curie–Weiss temperature is +52 K for these classical spins.", "The remaining notes are on the crystal's structure and ground state.", "The ground state's band edges weren't searched for again with spin–orbit coupling, so its gap with that may be too wide."]}, "run_times": {"this_property": ["r²SCAN+rVV10 single point, 5 runs (24 atoms, 24 k-points, spin-polarised): 54 s to 2.1 min each on 16 vCPUs, summing to 7.7 min.", "r²SCAN+rVV10 single point, 11 runs (spin-polarised): from 4.1 min (12 atoms, 45 k-points) to 16 min (24 atoms, 30 k-points) on 16 vCPUs (Intel Xeon), summing to 2.1 h.", "UppASD, classical Heisenberg Monte Carlo temperature scan with the model's ground state (4 spins and 24 couplings per cell, supercells of some thousands of spins): 26 s on 16 vCPUs (Intel Xeon).", "Together these used 36 vCPU-hours."]}}